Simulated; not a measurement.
{"formula": "Gd3Ga5O12", "space_group": "Ia-3d", "property": "relaxed structure and ground state", "method": {"name": "BEEF-vdW", "program": "VASP 6.6.1", "in_general": "The crystal is relaxed with density functional theory in VASP, a plane-wave PAW code, using BEEF-vdW, a nonlocal van der Waals functional that was trained on molecules, solids and surfaces, with spin. DFT starts from a learned potential's guess (PET-MAD or PET-OMat) where that lies near the starting structure, and from the starting structure too where the guess goes far. A few collinear magnetic orders are tried wherever a moment survives, and the relaxation keeps the starting symmetry unless such an order lowers it. All this is at 0 K, for perfectly ordered crystals, without zero-point energy, spin–orbit coupling or a Hubbard U. VASP gives the energies, forces and stresses, and our own optimiser moves the atoms and the cell, with the stress corrected for the finite cutoff."}, "structure": {"cell": {"a": 12.565}, "sites": [["Gd", "24c", 0.125, 0, 0.25], ["Ga", "16a", 0, 0, 0], ["Ga", "24d", 0.375, 0, 0.25], ["O", "96h", 0.0279, 0.0542, 0.6499]], "relaxed_in": "BEEF-vdW", "starting_structure": "a measured one from the Crystallography Open Database", "before_relaxation": {"space_group": "Ia-3d", "cell": {"a": 12.383}, "sites": [["Gd", "24c", 0.125, 0, 0.25], ["Ga", "16a", 0, 0, 0], ["Ga", "24d", 0.375, 0, 0.25], ["O", "96h", 0.0289, 0.0542, 0.6494]]}}, "values": {"volume_Å3_per_atom": 12.4, "density_g_per_cm3": 6.78, "formation_energy_eV_per_atom": -2.51, "band_gap_eV": 3.18, "least_direct_gap_eV": 3.18, "magnetic_order": "antiferromagnetic", "net_spin_moment_μB_per_formula_unit": 0.0, "largest_atomic_spin_moment_μB": 6.85}, "measured": ["Measured at an unlisted temperature: a = 12.383 Å (Sawada, Journal of Solid State Chemistry, 1997; COD 9013458). The relaxed volume is 4.5% larger. In the measured cell, the relaxed fractional coordinates put every atom within 0.02 Å of its measured place."], "notes_on_the_results": {"notes": ["Relaxed Gd₃Ga₅O₁₂: space group Ia-3d, 80 atoms in the primitive cell, 12.40 Å³ per atom, 6.78 g/cm³", "Neighbours: Gd has 8 O (4 at 2.40 and 4 at 2.51 Å). Ga1 has 6 O at 2.03 Å [GaO₆ octahedron, angles 85 to 95°]. Ga2 has 4 O at 1.88 Å [GaO₄ tetrahedron, angles 99 to 115°]. O has 2 Ga at 1.88 and 2.03 Å (128° apart) and 2 Gd at 2.40 and 2.51 Å. The shortest Gd–Ga distance is 3.14 Å, Ga–Ga 3.51 Å and Gd–Gd 3.85 Å.", "Formation energy: −2.510 eV per atom, from hcp Gd (space group P6_3/mmc, antiferromagnetic in BEEF-vdW, unlike the real metal), α-Ga (space group Cmce) and O₂ molecules.", "Magnetism: antiferromagnetic, with no net moment. Spins are opposed in half of the Gd–Gd pairs at 3.85 Å. The spins form alternating (111) layers, 1.8 Å apart. The moments within atomic spheres, whose radii are about 0.4 of each atom's shortest bond and so grow with it, are Gd ±6.85 μB. A doubled cell would be over our limit of 80 atoms, so spins that are one cell apart were parallel in every start.", "This is the lowest state found from four collinear starts. On the structure relaxed from parallel spins, rougher runs with fewer k-points give the states these energies in meV per Gd, by the share of Gd–Gd pairs that are opposed: this order (half at 3.85 Å, half at 5.88 Å and none at 6.28 Å), −0.6; half at 3.85 Å, half at 5.88 Å and all at 6.28 Å, −0.6; none at 3.85 Å, all at 5.88 Å and all at 6.28 Å, −0.1; parallel, 0. With the full k-points, and relaxed only where that promised a gain, this state lies 0.6 meV per Gd below parallel spins. This order promised next to none, so its structure is the one to which the parallel start relaxed.", "Band gap (BEEF-vdW): 3.18 eV, direct, at Γ."]}, "run_times": {"this_calculation": ["The learned potential PET-OMat, first guess at the structure, which DFT may not use (80 atoms): 6 s on 4 vCPUs (AMD EPYC).", "VASP, BEEF-vdW single point, 7 runs (80 atoms, spin-polarised): from 16 min (2×2×2 k-mesh, light settings) to 78 min (3×3×3 k-mesh) on 32 vCPUs, summing to 4.4 h.", "The learned potential PET-OMat, finite-difference Hessian to precondition DFT's relaxation (80 atoms): 7 s on 4 vCPUs (AMD EPYC).", "VASP, BEEF-vdW relaxation (80 atoms, 2×2×2 k-mesh, spin-polarised, 7 steps): 79 min on 32 vCPUs (AMD EPYC).", "VASP, BEEF-vdW single point with band energies (80 atoms, 3×3×3 k-mesh, bands at 16 k-points, spin-polarised): 2.5 h on 32 vCPUs (AMD EPYC).", "Together these used 262 vCPU-hours."]}}